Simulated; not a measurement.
{"formula": "Pd5Te7", "space_group": "C2/m", "property": "electric field gradients and quadrupole couplings", "method": {"name": "r²SCAN", "program": "our DFT code", "known_error": "In our tests on 74 crystals, 83 quadrupole couplings of various elements lay typically 10% from the measured ones, and within 25% four times in five, though small ones can be far off."}, "notes": ["The gradients are for atoms at rest. Vzz is the tensor's principal value of largest size. A coupling is the size of eQVzz/h, for the isotope's tabulated quadrupole moment Q (Stone, IAEA, INDC(NDS)-0833, 2021). A site's number counts its element's sites in the structure's order.", "Spin–orbit coupling is left out, which can move the gradients at and beside Te. In our tests it moved some heavy elements' by next to nothing, and Bi's in Bi₂Se₃ by over half."], "caution": "Some of these results are doubtful; see the notes after them.", "structure": {"cell": {"a": 13.587, "b": 4.015, "c": 11.571, "beta": 112.05}, "sites": [["Pd", "2a", 0, 0, 0], ["Pd", "4i", 0.1094, 0, 0.4251], ["Pd", "4i", 0.3156, 0, 0.1548], ["Te", "2d", 0, 0.5, 0.5], ["Te", "4i", 0.0477, 0, 0.7971], ["Te", "4i", 0.2871, 0, 0.6367], ["Te", "4i", 0.3314, 0, 0.9133]], "relaxed_in": "r²SCAN", "starting_structure": "a calculated one from the Alexandria database"}, "values": {"sites": {"Pd1": {"Vzz_1e21_V_per_m2": -1.83, "asymmetry": 0.42, "Vzz_axis": "towards a neighbouring Te", "isotope": "105Pd", "quadrupole_coupling_size_MHz": 29.3, "highest_NQR_line_MHz": 8.5}, "Pd2": {"Vzz_1e21_V_per_m2": 1.26, "asymmetry": 0.25, "Vzz_axis": "at 44° to its shortest bond (to Te)", "isotope": "105Pd", "quadrupole_coupling_size_MHz": 20.2, "highest_NQR_line_MHz": 5.98}, "Pd3": {"Vzz_1e21_V_per_m2": 3.99, "asymmetry": 0.6, "Vzz_axis": "towards a neighbouring Te", "isotope": "105Pd", "quadrupole_coupling_size_MHz": 63.7, "highest_NQR_line_MHz": 18.0}, "Te1": {"Vzz_1e21_V_per_m2": -39.1, "asymmetry": 0.24}, "Te2": {"Vzz_1e21_V_per_m2": 14.5, "asymmetry": 0.37}, "Te3": {"Vzz_1e21_V_per_m2": 22.0, "asymmetry": 0.51}, "Te4": {"Vzz_1e21_V_per_m2": 32.9, "asymmetry": 0.33}}}, "ground_state": {"method": "r²SCAN", "program": "our DFT code", "energy_above_hull_meV_per_atom": 103, "magnetic_order": "none"}, "notes_on_the_results": {"notes": ["At Pd1, a coarser mesh of k-points changes the gradient by 11%.", "At Pd2, a coarser mesh of k-points changes the gradient by 12%.", "By Löwdin's projections, Pd1's d orbitals hold 9.33 electrons, and dxy + dx²−y² − (dxz + dyz)/2 − dz² is +0.21, with z along the axis of Vzz; Pd2's d orbitals hold 9.22 electrons, and dxy + dx²−y² − (dxz + dyz)/2 − dz² is 0.00, with z along the axis of Vzz; Pd3's d orbitals hold 9.27 electrons, and dxy + dx²−y² − (dxz + dyz)/2 − dz² is −0.20, with z along the axis of Vzz. These counts move charge from anions to cations, so they compare only between sites with like neighbours, and to about 0.03 electron. A positive imbalance makes Vzz more positive, but uneven p orbitals, which aren't counted, often outweigh it.", "The gradient at Pd1, Pd2 and Pd3 is what is left of large parts that cancel. In our repeats of gradients over 0.3 × 10²¹ V/m² that passed our other checks, our DFT code's and VASP's sizes differed by over a quarter at 3 of 36 sites of Pd and 12 of 55 of Pt.", "At Te1, Te2, Te3 and Te4, a coarser mesh of k-points may change the gradient by up to a quarter, or by 0.04 × 10²¹ V/m² where it is small."]}, "run_times": {"this_property": ["Our DFT code, r²SCAN single point with electric field gradients, 2 runs (12 atoms): 16 s (288 k-points) and 31 s (735 k-points) on 16 vCPUs (AMD EPYC).", "Our DFT code, r²SCAN single point (12 atoms, 288 k-points): 26 s on 16 vCPUs (AMD EPYC).", "Together these used 19 vCPU-minutes."]}}